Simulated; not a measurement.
{"formula": "Ba2Ag2CoO2Se2", "space_group": "I4/mmm", "property": "infrared spectrum", "method": {"name": "r²SCAN, from the harmonic vibrations at Γ and the Born charges, with those charges from Berry phases, and with the electronic permittivity in PBEsol+U (U = 3.32 eV on Co)", "program": "dft", "known_error": "In our tests of r²SCAN on 200 measured infrared and Raman lines of 41 crystals, half of the frequencies were within 1.6% and nine in ten within 7%, soft ones worst, but no intensity was compared with a measurement; none of those tests was on a magnet."}, "notes": ["By symmetry, the optical modes are 2A1g + B1g + 3Eg, seen in Raman spectra alone; 4A2u + 5Eu, seen in infrared spectra alone; and B2u, seen in neither.", "Only a few kinds of bond are examined in naming a mode's motion, so it may also stretch others.", "The magnetic order has less symmetry than the atoms, and the modes are averaged over its domains, so any splitting that it causes is left out.", "The lines are at their harmonic, transverse frequencies. Stability away from Γ wasn't calculated. Intensities are areas, averaged over directions and for a mole of the formula as it's written. A relative one has the largest as 100, and is null where symmetry forbids the line. Brackets give the direction of the field that is absorbed. Only the main shares of the kinetic energy are given.", "The remaining notes are on the crystal's structure and ground state.", "r²SCAN can choose the wrong magnetic order, or give one to a crystal that really has none."], "caution": "Some of these results are doubtful; see the notes after them.", "structure": {"cell": {"a": 4.202, "c": 20.323}, "sites": [["Ag", "4d", 0, 0.5, 0.25], ["Ba", "4e", 0, 0, 0.4134], ["Co", "2a", 0, 0, 0], ["O", "4c", 0, 0.5, 0], ["Se", "4e", 0, 0, 0.1616]], "relaxed_in": "r²SCAN", "starting_structure": "a measured one from the Crystallography Open Database"}, "values": {"infrared_active_lines": 9, "strongest_line_cm-1": 233, "its_intensity_km_per_mol": 2460, "total_intensity_km_per_mol": 4232, "highest_polar_longitudinal_frequency_cm-1": 394, "lines": [{"frequency_cm-1": 49, "symmetry": "Eu (⊥ c)", "relative_intensity": 0, "raman_active": false, "kinetic_energy": "Ag 67%, Ba 22%"}, {"frequency_cm-1": 67, "symmetry": "Eg", "relative_intensity": null, "raman_active": true, "kinetic_energy": "Ba 44%, Se 31%, Ag 26%"}, {"frequency_cm-1": 70, "symmetry": "B1g", "relative_intensity": null, "raman_active": true, "kinetic_energy": "Ag 100%"}, {"frequency_cm-1": 71, "symmetry": "A2u (∥ c)", "relative_intensity": 3, "raman_active": false, "kinetic_energy": "Ba 29%, Ag 27%, Co 21%"}, {"frequency_cm-1": 95, "symmetry": "Eg", "relative_intensity": null, "raman_active": true, "kinetic_energy": "Ag 54%, Ba 44%"}, {"frequency_cm-1": 114, "symmetry": "Eu (⊥ c)", "relative_intensity": 14, "raman_active": false, "kinetic_energy": "Se 74%"}, {"frequency_cm-1": 131, "symmetry": "A2u (∥ c)", "relative_intensity": 12, "raman_active": false, "kinetic_energy": "Se 47%, Ag 28%"}, {"frequency_cm-1": 133, "symmetry": "A2u (∥ c)", "relative_intensity": 0, "raman_active": false, "kinetic_energy": "Co 52%, Ba 24%, Ag 16%"}, {"frequency_cm-1": 134, "symmetry": "A1g", "relative_intensity": null, "raman_active": true, "kinetic_energy": "Ba 62%, Se 38%"}, {"frequency_cm-1": 146, "symmetry": "Eg", "relative_intensity": null, "raman_active": true, "kinetic_energy": "Se 68%, Ag 20%"}, {"frequency_cm-1": 148, "symmetry": "Eu (⊥ c)", "relative_intensity": 3, "raman_active": false, "kinetic_energy": "Co 59%, Ba 32%"}, {"frequency_cm-1": 169, "symmetry": "A1g", "relative_intensity": null, "raman_active": true, "kinetic_energy": "Se 62%, Ba 38%"}, {"frequency_cm-1": 233, "symmetry": "Eu (⊥ c)", "relative_intensity": 100, "raman_active": false, "kinetic_energy": "O 85%", "motion": "stretches Co–O"}, {"frequency_cm-1": 237, "symmetry": "B2u", "relative_intensity": null, "raman_active": false, "kinetic_energy": "O 100%"}, {"frequency_cm-1": 345, "symmetry": "A2u (∥ c)", "relative_intensity": 38, "raman_active": false, "kinetic_energy": "O 89%"}, {"frequency_cm-1": 372, "symmetry": "Eu (⊥ c)", "relative_intensity": 0, "raman_active": false, "kinetic_energy": "O 100%", "motion": "stretches Co–O"}]}, "ground_state": {"method": "r²SCAN", "program": "dft", "energy_above_hull_meV_per_atom": 62, "magnetic_order": "antiferromagnetic"}, "notes_on_the_results": {"notes": ["HSE06 gave no electronic permittivity. The response to a field didn't converge with the k-points of our usual mesh, and no finer one was run. So PBEsol stood in for HSE06, with a U of 3.32 eV on Co. In our tests PBEsol+U's value was 8 to 34% above HSE06's in seven magnets, and 81% in one with a narrow gap, so it doesn't compare well with another crystal's in HSE06.", "The Born charges, as means over directions and each element's atoms, are 1.06 for Ag, 2.90 for Ba, 2.57 for Co, −2.87 for O and −2.38 for Se. A line's dipole needn't follow from the mean Born charges, since their principal values run from 1.96 to 2.88 for Co.", "The remaining notes are on the crystal's structure and ground state.", "Without a U, the gap in r²SCAN of a compound with moments on an open d shell can be several times too narrow."]}, "run_times": {"this_property": ["r²SCAN finite-difference Γ-point phonons with their ground state (18 atoms, 64 k-points, spin-polarised): 40 min on 16 vCPUs (AMD EPYC).", "r²SCAN single point with Berry-phase polarisation, 11 runs (18 atoms, 7×7×7 k-mesh, spin-polarised): 4.0 to 24 min each on 16 vCPUs (AMD EPYC), summing to 97 min.", "r²SCAN single point with Berry-phase polarisation, 2 runs (18 atoms, 7×7×7 k-mesh, spin-polarised): 2.2 to 2.6 h each on 32 vCPUs (Intel Xeon).", "r²SCAN single point with Berry-phase polarisation, with its SCF unconverged (18 atoms, 7×7×7 k-mesh, spin-polarised): 31 min on 16 vCPUs (AMD EPYC).", "HSE06 single point (18 atoms, 24 k-points, spin-polarised): 49 s on 16 vCPUs (AMD EPYC).", "HSE06 DFPT permittivity and Born charges with their ground state (18 atoms, 24 k-points, spin-polarised): 35 min on 32 vCPUs (AMD EPYC).", "PBEsol+U single point, 4 runs (18 atoms, spin-polarised): from 19 s (24 k-points, light settings) to 54 s (32 k-points) on 4 vCPUs, summing to 2.2 min.", "PBEsol+U single point (18 atoms, 128 k-points, spin-polarised): 24 s on 16 vCPUs (AMD EPYC).", "PBEsol+U search for the lowest filling of the orbitals, 2 runs (18 atoms, 15 k-points, spin-polarised, light settings): 10 s to 5.3 min each on 4 vCPUs (AMD EPYC).", "PBEsol+U single point with band energies, 2 runs (18 atoms, 128 k-points, spin-polarised): 19 s (bands at 4 k-points) and 35 s (bands at 83 k-points) on 16 vCPUs (AMD EPYC).", "PBEsol+U DFPT permittivity and Born charges with their ground state (18 atoms, 128 k-points, 768-point k-mesh for the field's response in a reduced basis, spin-polarised): 17 min on 32 vCPUs (Intel Xeon).", "Together these used 227 vCPU-hours."]}}